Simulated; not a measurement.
{"formula": "AgCu2PSe4", "space_group": "I-42m", "property": "point defect", "of": {"defect": "Tb on Ag's site"}, "method": {"name": "HSE06 supercell at one k-point, with the atoms held where r²SCAN left them after a search in PBEsol, and corrected for its size, with the 4f electrons of Tb held in the core, as many as Tb³⁺ has", "program": "VASP 6.6.1, with our DFT code for the band gap and the permittivities, our DFT code for the step to the valence-band top, and pydefect 0.10.1 for the correction", "known_error": "This sort of defect wasn't checked systematically, but donors' levels deeper than 0.1 eV were 0.3 eV from measured ones on average, and anion vacancies' 0.5 eV; any level at which the 4f shell of Tb gains or loses an electron is missing, and so is any charge that needs one. Any check of this hybrid's levels against measurement, here or in the notes, used r²SCAN's step from the supercell's highest filled level to the valence-band top. None was repeated with the hybrid's own step, which is used here. That step is calculated in our DFT code, and is taken to be the same in VASP."}, "notes": ["Only the nearest neighbours are listed, so longer bonds may be left out.", "The remaining notes are on the crystal's structure and ground state.", "r²SCAN puts Cu's and Ag's filled d levels too high, so such a compound's gap is typically 0.6 to 1.1 eV too narrow, and can close."], "caution": "Some of these results are doubtful; see the notes after them.", "values": {"host_band_gap_eV": 1.25, "stable_charges": [2, 1, 0], "further_charges_may_be_stable": true, "transition_levels": [{"charges": "+2/+1", "above_valence_band_eV": 0.67, "below_conduction_band_eV": 0.58}, {"charges": "+1/0", "above_valence_band_eV": 0.69, "below_conduction_band_eV": 0.56}]}, "structure": {"cell": {"a": 5.788, "c": 10.389}, "sites": [["Ag", "2a", 0, 0, 0], ["Cu", "4d", 0, 0.5, 0.25], ["P", "2b", 0, 0, 0.5], ["Se", "8i", 0.2214, 0.2214, 0.3693]], "relaxed_in": "r²SCAN", "starting_structure": "a calculated one from the Alexandria database"}, "ground_state": {"method": "r²SCAN", "program": "our DFT code", "energy_above_hull_meV_per_atom": 0, "magnetic_order": "none"}, "notes_on_the_results": {"notes": ["Charges from +2 to 0 were calculated, in a supercell of 48 atoms whose images lie 10.5 Å apart. There, at one mean-value k-point, away from Γ, VASP relaxed ten defect structures with PBEsol, and then, with r²SCAN, the best at each charge that the defect held. A relaxation stops, often at its first step in the second functional, once it is predicted to gain under 4 meV more in the first or 8 meV in the second, and that gain is counted. One that runs out of steps may have up to 50 meV left. The size correction (after Kumagai and Oba) uses a static permittivity of 12.1 to 12.3 by axis, from our DFT code's perturbation theory with r²SCAN. That functional gives this crystal a direct gap of only 0.53 eV, so the permittivity is a rough one, from a coarse k-mesh that avoids the points of high symmetry.", "VASP then ran HSE06 on three of the defect's structures and on the perfect cell, with the atoms held. Those are the states that were stable in r²SCAN or might become so, and the hybrid hasn't tested any other charge. The valence-band top is the perfect cell's highest level, moved by HSE06's own step from its k-point to the true top, and the gap of 1.3 eV is HSE06's by our DFT code. The step from the perfect cell's highest filled level to the valence-band top is 0.33 eV, by two HSE06 runs in our DFT code on r²SCAN's structures: the perfect supercell at its one k-point, and the crystal's own cell on a k-mesh. Having only one k-point shifts that level, usually downwards through the exact exchange, and counting the step from it cancels that error.", "As the Fermi level rises through the gap, the defect's charge goes from +2 to +1, then 0. (+2/+1) lies 0.67 eV above the valence-band top and 0.58 eV below the conduction-band bottom. (+1/0) lies 0.69 eV above the valence-band top and 0.56 eV below the conduction-band bottom. No negative state was found to be stable in the gap.", "Counting from the valence-band top, the study from r²SCAN's energies, in the same gap, has (+2/+1) at 0.62 eV; (+1/0) at 0.68 eV.", "At a charge of +2, it has 6 Se at 2.77 to 3.23 Å and 4 Cu at 3.31 to 3.37 Å, where Ag had 4 Se at 2.65 Å, and lies 1.1 Å off the site. At a charge of +1, with one unpaired electron and 45% of the atoms' spin on one Tb, one P and one Se, it has 6 Se at 2.79 to 3.20 Å and 4 Cu at 3.33 to 3.40 Å, where Ag had 4 Se at 2.65 Å, and lies 1.0 Å off the site. At a charge of 0, it has 6 Se at 2.70 to 3.21 Å, where Ag had 4 Se at 2.65 Å, and lies 1.1 Å off the site, and 2 Se atoms have moved 0.6 to 0.7 Å towards the defect's site.", "The 4f electrons of Tb are held in the core, so any band edge, level or trapping that they would bring is left out. No run was made at a negative charge, since the search stops where PBEsol shows no level of the defect's own for more electrons, so such a state isn't ruled out.", "The charge +1 is stable by only 0.01 eV, which is within this method's error, so it may not be stable at all."]}, "run_times": {"this_property": ["Our DFT code, r²SCAN single point (8 atoms, 75 k-points): 7 s on 4 vCPUs (AMD EPYC).", "Our DFT code, HSE06 single point with band energies (8 atoms, 5×5×5 k-mesh, bands at 4 k-points): 80 s on 16 vCPUs (AMD EPYC).", "Our DFT code, r²SCAN single point with band energies (8 atoms, 5×5×5 k-mesh, bands at 4 k-points): 10 s on 4 vCPUs (AMD EPYC).", "Our DFT code, r²SCAN DFPT permittivity and Born charges with their ground state (8 atoms, 75 k-points): 11 min on 4 vCPUs (AMD EPYC).", "Our DFT code, r²SCAN DFPT Γ-point phonons with their ground state (8 atoms, 75 k-points): 11 min on 16 vCPUs (AMD EPYC).", "pydefect, finite-size charge corrections, 9 runs: 2 to 3 s each on 4 vCPUs, summing to 21 s.", "Our DFT code, HSE06 single point of the perfect supercell for the step to the valence-band top (48 atoms, 1 k-point): 19 s on 16 vCPUs (Intel Xeon).", "Our DFT code, HSE06 single point with band edges for the step to the valence-band top (8 atoms, 125 k-points): 30 s on 16 vCPUs (Intel Xeon).", "Its runs, timed or not, include those on the perfect crystal, and the semilocal search for the defect's structures."]}}